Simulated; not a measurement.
{"series": "added O (1/8 for each (1×1) cell), on H-ended (100) faces of the class: group IV", "what_changes": "the material, and with it the slab's cell and thickness", "about": "These values are gathered from the members' own records, and the series may have further members that aren't given here. A pair of members is compared in the methods that have both. The methods disagree on it if two put it in opposite orders, each by more than any stated margin, and it's otherwise too close to tell if one is within that margin. Signs are counted likewise. A percentage is null where the mean size is within the margin. Agreement between methods doesn't show that they're right.", "quantities": [{"quantity": "the mean energy of 1/2 O₂(g) → O(surface), in eV", "methods_and_checks": ["r²SCAN+rVV10, on the lowest structures that a search on learned potentials and DFT's relaxations found. A mean or a change counts from the starting surface. RPBE, rev-vdW-DF2 and HSE06 are single points on the r²SCAN+rVV10 structures and lattice, and of those only rev-vdW-DF2 has dispersion. The cell keeps the untreated lattice, so a modified layer can be strained. Energies have no zero-point, thermal or spin–orbit terms, and none is a barrier. Against measurements, r²SCAN+rVV10 overbound atoms on metals by a mean 12% of their bonds (28% for halogens), where RPBE erred by 5%, and its shifts of levels were off by 38%. Both missed our marks. No binding energy was checked on a semiconductor."], "members": [{"member": "Ge(100)-(2×1), with one H on each dimer atom, at 0.8 per nm²", "note": "The added atoms lie on the surface, and break none of its back bonds.", "r²SCAN+rVV10": -2.5, "RPBE": -2.21, "rev-vdW-DF2": -2.44, "HSE06": -2.43}, {"member": "Si₀.₅Ge₀.₅(100)-(2×1), with one H on each dimer atom, at 0.8 per nm²", "note": "Back bonds broken in the cell: 1. Added atoms that lie beneath a neighbour: 0.", "r²SCAN+rVV10": -3.62, "RPBE": -2.97, "rev-vdW-DF2": -3.45, "HSE06": -3.41}, {"member": "diamond(100)-(2×1), with one H on each dimer atom, at 2.0 per nm²", "note": "Back bonds broken in the cell: 1. Added atoms that lie beneath a neighbour: 0.", "r²SCAN+rVV10": -1.79, "RPBE": -1.24, "rev-vdW-DF2": -1.74, "HSE06": -1.65}], "agreement": {"margin": 0.03, "all methods": {"on_each_member's_sign": {"agree": 3, "disagree": 0}, "on_each_pair's_order": {"agree": 3, "disagree": 0}}, "RPBE against r²SCAN+rVV10": {"on_each_member's_sign": {"agree": 3, "disagree": 0}, "on_each_pair's_order": {"agree": 3, "disagree": 0}, "mean_difference": 0.497, "mean_absolute_difference_as_percent_of_the_mean_size": 18.8, "mean_absolute_difference_in_changes_between_members_as_percent_of_their_mean_size": 19.7}, "rev-vdW-DF2 against r²SCAN+rVV10": {"on_each_member's_sign": {"agree": 3, "disagree": 0}, "on_each_pair's_order": {"agree": 3, "disagree": 0}, "mean_difference": 0.0933, "mean_absolute_difference_as_percent_of_the_mean_size": 3.5, "mean_absolute_difference_in_changes_between_members_as_percent_of_their_mean_size": 6.6}, "HSE06 against r²SCAN+rVV10": {"on_each_member's_sign": {"agree": 3, "disagree": 0}, "on_each_pair's_order": {"agree": 3, "disagree": 0}, "mean_difference": 0.14, "mean_absolute_difference_as_percent_of_the_mean_size": 5.3, "mean_absolute_difference_in_changes_between_members_as_percent_of_their_mean_size": 7.7}}}, {"quantity": "the rise of the vacuum level over the slab's inside, in eV", "methods_and_checks": [{"for": ["Ge(100)-(2×1), with one H on each dimer atom, at 0.8 per nm²"], "about": "r²SCAN+rVV10, on the lowest structures that a search on learned potentials and DFT's relaxations found. A mean or a change counts from the starting surface. RPBE, rev-vdW-DF2 and HSE06 are single points on the r²SCAN+rVV10 structures and lattice, and of those only rev-vdW-DF2 has dispersion. The cell keeps the untreated lattice, so a modified layer can be strained. Energies have no zero-point, thermal or spin–orbit terms, and none is a barrier. Against measurements, r²SCAN+rVV10 overbound atoms on metals by a mean 12% of their bonds (28% for halogens), where RPBE erred by 5%, and its shifts of levels were off by 38%. Both missed our marks. No binding energy was checked on a semiconductor."}, {"for": ["Si₀.₅Ge₀.₅(100)-(2×1), with one H on each dimer atom, at 0.8 per nm²", "diamond(100)-(2×1), with one H on each dimer atom, at 2.0 per nm²"], "about": "r²SCAN+rVV10, on the lowest structures that a search on learned potentials and DFT's relaxations found. A mean or a change counts from the starting surface. RPBE, rev-vdW-DF2 and HSE06 are single points on the r²SCAN+rVV10 structures and lattice, and of those only rev-vdW-DF2 has dispersion. The cell keeps the untreated lattice, so a modified layer can be strained. Energies have no zero-point, thermal or spin–orbit terms, and none is a barrier. Against measurements, r²SCAN+rVV10 overbound atoms on metals by a mean 12% of their bonds (28% for halogens), where RPBE erred by 5%, and its shifts of levels were off by 38%. Both missed our marks. No binding energy was checked on a semiconductor. A rebuilt layer's shift of levels depends on the structure that its search ended in, which all the methods share. In 76 such layers a second search moved it by a mean 22% (0.24 eV) in r²SCAN+rVV10, and by up to 2 eV, with a change of sign. It moved 78 plain overlayers' shifts by a mean 4%, and seven of those by 0.05 to 0.5 eV."}], "members": [{"member": "Ge(100)-(2×1), with one H on each dimer atom, at 0.8 per nm²", "r²SCAN+rVV10": 0.02, "RPBE": 0.01, "rev-vdW-DF2": 0.01, "HSE06": 0.03}, {"member": "Si₀.₅Ge₀.₅(100)-(2×1), with one H on each dimer atom, at 0.8 per nm²", "r²SCAN+rVV10": 0.04, "RPBE": 0.04, "rev-vdW-DF2": 0.04, "HSE06": 0.05}, {"member": "diamond(100)-(2×1), with one H on each dimer atom, at 2.0 per nm²", "r²SCAN+rVV10": 0.32, "RPBE": 0.3, "rev-vdW-DF2": 0.31, "HSE06": 0.34}], "agreement": {"margin": 0.03, "all methods": {"on_each_member's_sign": {"agree": 2, "disagree": 0, "too_close_to_tell": 1}, "on_each_pair's_order": {"agree": 2, "disagree": 0, "too_close_to_tell": 1}}, "RPBE against r²SCAN+rVV10": {"on_each_member's_sign": {"agree": 2, "disagree": 0, "too_close_to_tell": 1}, "on_each_pair's_order": {"agree": 2, "disagree": 0, "too_close_to_tell": 1}, "mean_difference": -0.01, "mean_absolute_difference_as_percent_of_the_mean_size": 7.9, "mean_absolute_difference_in_changes_between_members_as_percent_of_their_mean_size": 6.7}, "rev-vdW-DF2 against r²SCAN+rVV10": {"on_each_member's_sign": {"agree": 2, "disagree": 0, "too_close_to_tell": 1}, "on_each_pair's_order": {"agree": 2, "disagree": 0, "too_close_to_tell": 1}, "mean_difference": -0.00667, "mean_absolute_difference_as_percent_of_the_mean_size": 5.3, "mean_absolute_difference_in_changes_between_members_as_percent_of_their_mean_size": 3.3}, "HSE06 against r²SCAN+rVV10": {"on_each_member's_sign": {"agree": 2, "disagree": 0, "too_close_to_tell": 1}, "on_each_pair's_order": {"agree": 2, "disagree": 0, "too_close_to_tell": 1}, "mean_difference": 0.0133, "mean_absolute_difference_as_percent_of_the_mean_size": 10.5, "mean_absolute_difference_in_changes_between_members_as_percent_of_their_mean_size": 3.3}}}]}